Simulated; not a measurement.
{"formula": "CsH2AsO4", "space_group": "Fdd2", "property": "lattice thermal conductivity", "of": {"temperature_K": 300}, "method": {"name": "the phonons' Boltzmann equation with three-phonon, four-phonon and isotope scattering, and wave-like tunnelling between branches, on forces from r²SCAN", "program": "The DFT code, phono3py 4.13 and FourPhonon 1.3, with our own scripts for the force constants", "known_error": "In our test of r²SCAN near 300 K on 7 crystals with such strongly damped phonons, it was typically a factor of 1.4 from the measured value, and mostly too low. None of those was a metal or a magnet, or held hydrogen."}, "notes": ["The conductivity is a mean over directions, for the perfect lattice as it is at 0 K, whether or not that survives to this temperature.", "The force constants were fitted to the forces in 86 randomly displaced supercells, with Born charges found by perturbation theory with r²SCAN.", "The strongest bonds set the cubic forces' share, which says little of a loosely held atom.", "The carriers' medians are weighted by the heat that each mode carries, and that of the free path needn't be the product of the other two. These medians follow whichever modes still carry the heat, so more scattering can raise them.", "The carriers' speed along a direction is only its part that way, and the figures that name no direction are of the mean.", "Branches are counted from the lowest at each wavevector.", "The phonons' mesh has 500 wavevectors, and a listed mode's share of the heat is that of all its equivalent wavevectors together. The modes nearest Γ also stand for the longer waves that the mesh misses, so their shares, and those of the lowest frequencies, depend on the mesh. The four-phonon rates are sampled at random, so the lifetime and share of a mode that is scattered mostly that way can be far off.", "Tunnelling between branches is in the conductivity, and is left out of the shares of the heat and of the medians.", "Hydrogen's zero-point motion is large, and its effect on the force constants is left out. In our test, r²SCAN gave LiH 1.5 times its measured conductivity, and NaH 3 times a pressed pellet's.", "An element's sites are numbered in the order in which the structure lists them.", "Wavevectors q are in the reciprocal axes of the conventional cell.", "The remaining notes are on the crystal's structure and ground state.", "The gap in r²SCAN is typically 20 to 30% too narrow, by our tests."], "caution": "Some of these results are doubtful; see the notes after them.", "values": {"conductivity_W_per_m_K": 1.4, "conductivity_by_axis_W_per_m_K": {"a": 1.8, "b": 1.7, "c": 0.77}, "isotopically_pure_conductivity_W_per_m_K": 1.4, "conductivity_in_100_nm_grains_W_per_m_K": 1.3, "conductivity_by_axis_within_one_100_nm_grain_W_per_m_K": {"a": 1.7, "b": 1.6, "c": 0.71}, "frequency_below_which_heat_is_carried_in_100_nm_grains_cm-1": {"50%": 34, "90%": 323}, "percent_of_heat_by_the_lowest_three_branches_in_100_nm_grains": 71, "lattice_thermal_diffusivity_mm2_per_s": 0.91, "isochoric_heat_capacity_MJ_per_m3_K": 1.58, "heat_carriers": {"median_free_path_nm": 6.5, "median_speed_km_per_s": 1.9, "median_lifetime_ps": 3.3, "percent_of_heat_capacity_that_carries_half_the_heat": 1.6}, "heat_carriers_along_the_best_direction": {"median_speed_km_per_s": 1.4, "median_lifetime_ps": 3.5, "percent_of_heat_capacity_that_carries_half_the_heat": 0.87}, "heat_carriers_along_the_worst_direction": {"median_speed_km_per_s": 1.2, "median_lifetime_ps": 2.6, "percent_of_heat_capacity_that_carries_half_the_heat": 1.1}, "frequency_below_which_heat_is_carried_cm-1": {"50%": 32, "90%": 308}, "percent_of_heat_by_frequency_cm-1": {"0 to 50": 75, "50 to 100": 9, "100 to 150": 1, "150 to 200": 3, "200 to 250": 1, "250 to 300": 1, "300 to 350": 4, "350 to 400": 4, "over 400": 2}, "percent_of_heat_by_branch": {"1": 28, "2": 28, "3": 18, "4": 3, "5": 3, "6": 1, "7 to 48": 19}, "modes_that_carry_the_most_heat": [{"branch": 2, "at": "q = (0, 1/5, 1/5)", "equivalent_wavevectors": 4, "frequency_cm-1": 18, "speed_km_per_s": 2.5, "lifetime_ps": 13, "percent_of_heat": 2.8}, {"branch": 3, "at": "q = (1/5, 1/5, 1/5)", "equivalent_wavevectors": 8, "frequency_cm-1": 37, "speed_km_per_s": 2.9, "lifetime_ps": 5.5, "percent_of_heat": 2.6}, {"branch": 2, "at": "q = (1/5, 0, 1/5)", "equivalent_wavevectors": 4, "frequency_cm-1": 20, "speed_km_per_s": 2.4, "lifetime_ps": 12, "percent_of_heat": 2.3}, {"branch": 1, "at": "q = (1/5, 0, 0)", "equivalent_wavevectors": 2, "frequency_cm-1": 8, "speed_km_per_s": 1.4, "lifetime_ps": 74, "percent_of_heat": 2.2}, {"branch": 1, "at": "q = (0, 1/5, 0)", "equivalent_wavevectors": 2, "frequency_cm-1": 8, "speed_km_per_s": 1.3, "lifetime_ps": 79, "percent_of_heat": 1.9}, {"branch": 3, "at": "q = (1/5, 0, 0)", "equivalent_wavevectors": 2, "frequency_cm-1": 17, "speed_km_per_s": 2.7, "lifetime_ps": 16, "percent_of_heat": 1.7}, {"branch": 3, "at": "q = (0, 1/5, 0)", "equivalent_wavevectors": 2, "frequency_cm-1": 16, "speed_km_per_s": 2.7, "lifetime_ps": 16, "percent_of_heat": 1.5}, {"branch": 3, "at": "q = (0, 1/5, 1/5)", "equivalent_wavevectors": 4, "frequency_cm-1": 32, "speed_km_per_s": 3.0, "lifetime_ps": 5.1, "percent_of_heat": 1.5}], "heat_capacity_weighted_anharmonic_linewidth_percent_of_frequency": 7.1, "that_linewidth_without_four_phonon_scattering_percent": 4.3, "cubic_forces_at_classical_thermal_displacements_percent_of_harmonic": 18, "four_phonon_percent_of_heat_carrying_phonons_scattering": 26, "tunnelling_percent_of_conductivity": 52}, "structure": {"cell": {"a": 11.192, "b": 11.605, "c": 7.887}, "sites": [["Cs", "8a", 0, 0, 0], ["H", "16b", 0.0716, 0.2091, 0.634], ["As", "8a", 0, 0, 0.5195], ["O", "16b", 0.0269, 0.3812, 0.1305], ["O", "16b", 0.1191, 0.0266, 0.3842]], "relaxed_in": "r²SCAN", "starting_structure": "a measured one, of the deuterated compound, from the Crystallography Open Database"}, "ground_state": {"method": "r²SCAN", "program": "dft", "energy_above_hull_meV_per_atom": 0, "magnetic_order": "none"}, "notes_on_the_results": {"notes": ["The conductivity would be 19% higher without four-phonon scattering, and 1% higher in the relaxation-time approximation.", "Our own correction for the longest sound waves, which phono3py's mesh samples poorly, gives 6% of the conductivity.", "The grains' walls are taken to scatter every phonon. The conductivity in grains includes 0.74 W/(m K) of tunnelling, which was calculated again with the walls' scattering added to the modes' widths. The values by axis within one grain include tunnelling.", "Tunnelling isn't calculated again for the mean values without four-phonon scattering and with one isotope of each element, but is held at 0.74 W/(m K).", "By the fitted force constants, the lowest optical mode at Γ is 57 cm⁻¹, moving the atoms mostly along a, with 84% of its kinetic energy on Cs; and the lowest mode of the waves that double the cell, at the zone-boundary point q = (0, 0, 1), is 23 cm⁻¹, with 53% of its kinetic energy on Cs, 24% on As and 23% on O (12% on O2 and 11% on O1). Under 40 cm⁻¹ the fit can be off by tens of cm⁻¹, and can hide a weak instability. A mode can be low because its atoms are heavy, so these shares needn't show which atom is held most loosely.", "At 300 K its phonons are strongly damped. Heat then also shifts their frequencies, which is left out, and can change the value by a third or more.", "The widths and the four-phonon share may be too high, and the conductivity too low, since the crystal has stiff bonds, with phonons up to 2672 cm⁻¹, and where such bonds swing, as in a molecular ion, this method can overstate four-phonon scattering.", "A separate calculation of its harmonic spectrum, by frozen waves, found no imaginary mode at its own wavevectors."]}, "run_times": {"this_property": ["Drawing of randomly displaced supercells: 2 s on 4 vCPUs (AMD EPYC).", "r²SCAN single point, 74 runs: from 7 s (64 atoms, 4 k-points) to 12 s (80 atoms, 4 k-points) on 16 vCPUs (AMD EPYC), summing to 11 min.", "r²SCAN single point, 16 runs: from 10 s (64 atoms, 2 k-points) to 18 s (80 atoms, 2 k-points) on 4 vCPUs (AMD EPYC), summing to 3.8 min.", "r²SCAN DFPT permittivity and Born charges with their ground state (16 atoms, 32 k-points, further k-points of its own for the field's response): 12 s on 16 vCPUs (AMD EPYC).", "phono3py and FourPhonon, phonon Boltzmann transport with three-phonon scattering and randomly sampled four-phonon processes, after a fit of force constants to given forces (16 atoms, 500 three-phonon q-points): 5.3 min on 16 vCPUs (AMD EPYC).", "Together these used 4.8 vCPU-hours."]}}